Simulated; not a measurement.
{"film": "amorphous In–Ga–Zn oxide (In:Ga:Zn = 1:4:1)", "defect": "one H in an oxygen vacancy", "method": "Plane-wave PAW DFT in VASP 6.6.1, with the potentials In_d, Ga_d_GW, Zn, O and H, at 450 eV, in a periodic amorphous cell of about 72 metal atoms, made self-consistent at the one k-point (¼, ¼, ¼). Each run begins with a rough one in PBEsol, which in a charged cell gives a BRMIX warning, as it starts from neutral atoms. Every run is a single point at a structure that r²SCAN relaxed in our DFT code, in a cell that a learned potential had quenched. A defect's structure is a minimum from a search about one site. It needn't be the lowest there, nor its charge the stable one. The cell has one defect for about 100 O, and a uniform background cancels any charge. Its O are matched to the perfect film's by the least movement, which also names any vacant site, and a distance from the defect is from the nearest of that site and its H. r²SCAN and LAK are meta-GGAs, and HSE06 is a screened hybrid. A shift is a core electron's binding energy, as XPS sees it, less its element's mean in the perfect cell. An initial-state shift has no hole, and is that of the depth of r²SCAN's 1s level, for the metals too. A shift with the hole comes from the cost in total energy of taking an electron from one atom's O 1s, In 3d, Ga 2p or Zn 2p shell and out of the cell, while the valence electrons relax, without spin, and the atoms and the other core electrons are held. That cost less the 1s level's depth is set against its mean over eight O, or two atoms of that metal, drawn at random from the perfect cell, and the difference is added to the initial-state shift. A defect's cell is aligned with the perfect one on the levels of the half of the atoms that lie furthest from the defect. The atoms described are any hydroxyl's O, the nearest metal to any H on metal and, where electrons are trapped, the nearby metal or pair of metals whose spheres gain most s electrons in r²SCAN. Beside an H, those must also match the metals that hold the electrons in our DFT code. If that leaves no O or no metal, the most changed one is added, which is that within 4 Å whose 1s level the defect moves most, up or down. In, Ga and Zn count as bonded to O within 2.65, 2.35 and 2.5 Å, and to H within 2.45, 2.2 and 2.25, and H to O within 1.3.", "film's_making": "The film is modelled by 8 cubic, periodic and stoichiometric cells of 174 atoms, with no surface and no hydrogen of their own. A learned potential cooled each from a melt, at 10 K/ps from 1,900 to 700 K, at no pressure. r²SCAN relaxed the cells to zero pressure, though a cube keeps a shear stress of about 1 GPa, and aged them: it put a vacancy (neutral, and +2) or a proton at each O, or a hydride beside each metal atom, relaxed, undid that and relaxed again, and kept any form that was over 0.04 eV lower with no O–O or metal–metal bond. A wider search can still find lower ones. A sputtered or ALD film isn't made so, and its structure may differ.", "known_errors": "An initial-state shift can have the wrong sign beside a defect: in our first 450 or so defects, r²SCAN's hole added 0.4 to 1.0 eV at a hydroxyl, and took 0.3 to 1.0 eV from a metal with trapped electrons, 0.2 ± 0.1 from a hydride's metal and 0.1 ± 0.2 from an O beside a vacancy. Beside a charged defect that was alone, with no free carriers, the shifts would be roughly 0.2 eV higher for each positive charge and lower for each negative one, which can be 100% of them, and that isn't added. The few drawn atoms leave the zero of the shifts with a hole unsure by about 0.04 eV, or 8% of a shift of 0.5 eV. In five defects' cells, a cutoff of 600 eV or four k-points moved r²SCAN's shifts by at most 0.01 eV, or 2% of their mean size. Between gases, such shifts were within about 5% of those of PySCF with all electrons, though each metal had only two or three gases. No larger cell was tried, and no second code has repeated a film.", "lab_check": "Against hydroxyls' measured O 1s shifts in eight crystalline hydroxides and oxyhydroxides, r²SCAN's were 14% (0.16 eV) off on average, mostly too small, which passes our bar of 25%. LAK's and HSE06's were 12% off. In amorphous InGaZnO₄, ZnGa₂O₄ and ZnAl₂O₄, seven separations of O 1s from a metal's line, less the same in that metal's own oxide, were 92% (0.23 eV) off in r²SCAN, which misses that bar, though the sources themselves scatter by 0.1 to 0.3 eV. The shifts of metal–metal bonds in GaSe and InSe had the right sign and were 33% too small, but are too few for a test. No shift at a vacancy or a hydride was checked.", "series": "XPS shifts: single H atoms in oxygen vacancies in amorphous In–Ga–Zn oxide (In:Ga:Zn = 1:4:1)", "cell": {"name": "cell 4, site 149", "atoms_with_no_defect": "In12 Ga48 Zn12 O102", "side_Å": 12.87, "film's_density_g/cm³": 5.53}, "charge": "−1", "hydrogen_is": "H on metal", "metals_about_the_vacant_site_in_the_perfect_film": "InGa2Zn", "atoms_within_4_Å_of_the_defect_or_described_below,_by_their_numbers_in_this_cell,_xyz_in_Å": "the vacant site: 0.14 -0.26 -0.66; H 173: 0.00 0.00 0.00; Ga 48: -0.94 -1.23 0.31; Zn 70: 1.00 1.13 0.72; O 155: 1.31 0.61 -1.75; In 2: 1.35 -1.60 -2.02; O 99: 0.16 -2.67 -0.31; O 139: -2.32 -1.12 -0.88; Ga 33: 0.03 1.94 -2.09; O 170: -0.36 1.73 1.98; O 75: -1.70 -1.08 1.94; O 79: -1.79 1.58 -1.64; O 83: 2.86 -1.35 -0.40; O 169: 1.44 -1.61 2.07; O 82: 2.76 0.93 1.44; Ga 42: -1.49 0.62 2.85; Ga 26: -2.73 0.04 -2.39; O 171: -1.41 -0.26 -3.65; O 118: -0.44 -2.77 -2.87; Ga 58: 2.98 -0.89 1.41; O 115: 1.61 3.15 0.85; O 92: 1.32 -0.94 -4.07; Ga 55: -1.02 -3.70 -1.43; In 0: 3.03 1.56 -2.54; Zn 62: 1.23 -3.44 1.39; Ga 41: 0.38 3.86 -0.63", "about_this_form": ["Its H is bonded as at charge +1, and metals nearby trap the two further electrons. Except in Ga-rich films with no In, such forms nearly always lie over their site's form at +1 in HSE06, even with the Fermi level at the conduction edge.", "The film doesn't go back once this defect is undone, so its changes include a lasting rearrangement."], "atoms": [{"line": "O 1s of atom 92", "is": "the most changed O within 4 Å", "neighbours_(and_how_many_O_each_metal_has)": "Ga at 1.80 Å (4 O), Ga at 2.00 Å (5 O), In at 2.15 Å (6 O)", "from_the_defect_Å": 3.67, "in_the_perfect_film": "Ga at 1.97 Å (5 O), Ga at 1.99 Å (6 O), In at 2.16 Å (6 O), In at 2.17 Å (6 O)", "moved_from_there_Å": 1.52, "initial-state_shift_in_r²SCAN_eV": -0.49, "of_which_the_change_from_the_perfect_film_eV": -0.64, "shift_with_the_hole_eV": {"r²SCAN": -0.49, "LAK": -0.51, "HSE06": -0.48}}, {"line": "Ga 2p of atom 48", "is": "the nearest metal to an H on metal", "neighbours": "O at 1.81, 1.83 and 1.91 Å; H at 1.58 Å; nearest metal Ga at 3.02 Å", "from_the_defect_Å": 1.58, "in_the_perfect_film": "O at 1.81, 1.83, 1.84 and 1.94 Å; nearest metal Ga at 3.02 Å", "moved_from_there_Å": 0.17, "initial-state_shift_in_r²SCAN_eV": 0.26, "of_which_the_change_from_the_perfect_film_eV": 0.27, "shift_with_the_hole_eV": {"r²SCAN": 0.02, "LAK": -0.01, "HSE06": 0.02}}, {"line": "Ga 2p of atom 33", "is": "a metal with a share of the trapped electrons", "neighbours": "O at 1.88, 1.90 and 1.91 Å; nearest metal Ga at 2.44 Å", "from_the_defect_Å": 2.62, "in_the_perfect_film": "O at 1.92, 1.93, 1.99, 2.00, 2.04 and 2.04 Å; nearest metal Ga at 2.89 Å", "moved_from_there_Å": 1.0, "s_electrons_gained_in_r²SCAN": 0.17, "initial-state_shift_in_r²SCAN_eV": 0.13, "of_which_the_change_from_the_perfect_film_eV": 0.23, "shift_with_the_hole_eV": {"r²SCAN": -0.32, "LAK": -0.36, "HSE06": -0.35}}, {"line": "Ga 2p of atom 41", "is": "a metal with a share of the trapped electrons", "neighbours": "O at 1.88, 1.90, 2.05 and 2.14 Å; nearest metal Ga at 2.44 Å", "from_the_defect_Å": 3.93, "in_the_perfect_film": "O at 1.86, 1.87, 1.88, 2.03 and 2.03 Å; nearest metal Ga at 2.95 Å", "moved_from_there_Å": 0.13, "s_electrons_gained_in_r²SCAN": 0.12, "initial-state_shift_in_r²SCAN_eV": -0.01, "of_which_the_change_from_the_perfect_film_eV": -0.14, "shift_with_the_hole_eV": {"r²SCAN": -0.43, "LAK": -0.45, "HSE06": -0.47}}], "other_atoms_within_4_Å": {"columns": "the atom (and its neighbours), its distance from the defect in Å, its initial-state shift in r²SCAN, and the change in that from the perfect film, in eV", "rows": ["Zn 70 (3 O and 1 H, was 5 O) 1.67 0.45 0.78", "O 155 (In2Ga, was InGa2Zn) 1.82 0.13 0.07", "In 2 (6 O) 2.26 0.53 0.10", "O 99 (InGa2Zn) 2.44 0.63 0.16", "O 139 (Ga3) 2.62 -0.22 0.17", "O 170 (Ga2Zn) 2.65 -0.39 0.00", "O 75 (Ga3) 2.80 0.00 0.03", "O 79 (Ga3) 2.84 0.32 0.24", "O 83 (InGa2) 2.95 -0.01 -0.05", "O 169 (Ga2Zn) 2.99 -0.24 0.01", "O 82 (Ga2Zn) 3.25 -0.48 0.04", "Ga 42 (5 O) 3.28 -0.02 0.06", "Ga 26 (5 O) 3.36 -0.44 -0.15", "O 171 (Ga2Zn, was Ga3Zn) 3.37 -0.73 -0.58", "O 118 (InGa2) 3.39 -0.26 -0.29", "Ga 58 (4 O) 3.42 -0.34 0.00", "O 115 (Ga3Zn, was Ga3Zn2) 3.64 -0.15 0.20", "Ga 55 (4 O) 3.72 0.48 -0.06", "In 0 (5 O, was 6 O) 3.90 0.15 0.08", "Zn 62 (5 O) 3.92 -0.20 0.01"]}, "initial-state_shifts_in_r²SCAN_of_the_cell's_101_O": {"mean_change_from_the_perfect_film_of_the_13_within_4_Å_eV": -0.05, "greatest_eV": {"here": 0.99, "at_the_same_sites_in_the_perfect_film": 0.89}, "number_over_+0.8_eV": {"here": 2, "at_the_same_sites_in_the_perfect_film": 3}}, "rough_addition_to_the_shifts_beside_the_defect_if_it_were_alone,_with_no_background_or_free_carriers,_as_a_point_charge_in_the_film's_calculated_static_permittivity_eV": -0.22, "mean_seconds_for_one_hole_on_16_vCPUs,_with_the_last_two_starting_from_r²SCAN's_orbitals": {"the start in PBEsol": 289, "r²SCAN": 480, "LAK": 480, "HSE06": 3307}, "run_times": ["r²SCAN ground state, with core levels and field gradients, in VASP, 2 runs (174 atoms): 732 to 909 s each on 16 vCPUs (AMD EPYC, Intel Xeon).", "single points with a core hole in r²SCAN, then LAK, then HSE06, in VASP, 4 runs (174 atoms): 3,458 to 5,646 s each on 16 vCPUs (AMD EPYC, Intel Xeon).", "LAK ground state, with core levels and field gradients, in VASP (174 atoms): 1,133 s on 16 vCPUs (Intel Xeon).", "HSE06 ground state, with core levels and field gradients, in VASP (174 atoms): 4,004 s on 16 vCPUs (AMD EPYC)."]}